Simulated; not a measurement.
{"formula": "Sc3ZnIn2", "space_group": "P4/mmm", "property": "Bader charges", "method": {"name": "r²SCAN, with Bader's analysis of the density", "program": "our DFT code", "known_error": "In our tests on over 100 crystals, our DFT code's and VASP's mean charges of an element differed by 0.01 e in the median, and by about 0.3 e at most, in perchlorates, where our DFT code's match a calculation with all the electrons."}, "notes": ["Sites are numbered by element in the order of the structure's list, and are given only where an element's atoms differ by 0.05 e or more.", "A Bader charge is not an oxidation state: in a salt it's usually smaller, and in an alloy it also counts how the atoms share the space.", "Our own script averages the atoms' charges, and gives any maximum of the density on a bond between two like atoms of a non-metal or metalloid to those atoms.", "Electrons between the atoms, as in an electride, count as an atom's unless the density has a maximum there.", "The remaining notes are on the crystal's structure and ground state.", "r²SCAN can give a metal moments that are too large, or that the real one lacks, and can choose the wrong order."], "values": {"mean_charges_e": {"Sc": 1.34, "Zn": -1.4, "In": -1.31}, "charges_of_unlike_sites_e": {"Sc1": 1.29, "Sc2": 1.37}, "mean_basin_volumes_Å3": {"Sc": 13.2, "Zn": 24.5, "In": 30.9}}, "structure": {"cell": {"a": 3.376, "c": 11.041}, "sites": [["Sc", "1a", 0, 0, 0], ["Sc", "2g", 0, 0, 0.354], ["Zn", "1d", 0.5, 0.5, 0.5], ["In", "2h", 0.5, 0.5, 0.1791]], "relaxed_in": "r²SCAN", "starting_structure": "a calculated one from the Alexandria database"}, "ground_state": {"method": "r²SCAN", "program": "our DFT code", "energy_above_hull_meV_per_atom": 7, "magnetic_order": "antiferromagnetic"}, "run_times": {"this_property": ["Our DFT code, r²SCAN single point with Bader charges (12 atoms, 484 k-points, spin-polarised): 25 s on 16 vCPUs (AMD EPYC)."]}}